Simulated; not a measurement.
{"formula": "C15H11NO4", "space_group": "P-1", "property": "Bader charges", "method": {"name": "r²SCAN+rVV10, with Bader's analysis of the density", "program": "our DFT code", "known_error": "In our tests on over 100 crystals, our DFT code's and VASP's mean charges of an element differed by 0.01 e in the median, and by about 0.3 e at most, in perchlorates, where our DFT code's match a calculation with all the electrons."}, "notes": ["Sites are numbered by element in the order of the structure's list, and are given only where an element's atoms differ by 0.05 e or more.", "A Bader charge is not an oxidation state: in a salt it's usually smaller, and in an alloy it also counts how the atoms share the space.", "Our own script averages the atoms' charges, and gives any maximum of the density on a bond between two like atoms of a non-metal or metalloid to those atoms.", "The remaining notes are on the crystal's structure and ground state.", "In a crystal of molecules, the gap in r²SCAN+rVV10 was typically 35 to 45% narrower than by G₀W₀ in our tests."], "structure": {"cell": {"a": 7.452, "b": 8.137, "c": 10.425, "alpha": 67.84, "beta": 79.98, "gamma": 75.67}, "sites": [["C", "2i", 0.0377, 0.4423, 0.204], ["C", "2i", 0.0503, 0.5275, 0.2948], ["C", "2i", 0.1105, 0.3845, 0.6507], ["C", "2i", 0.1342, 0.5518, 0.8337], ["C", "2i", 0.2035, 0.0373, 0.989], ["C", "2i", 0.2343, 0.8341, 0.427], ["C", "2i", 0.2391, 0.9903, 0.1259], ["C", "2i", 0.2614, 0.9827, 0.4712], ["C", "2i", 0.2852, 0.3769, 0.6872], ["C", "2i", 0.285, 0.9229, 0.9149], ["C", "2i", 0.2942, 0.4595, 0.7808], ["C", "2i", 0.3553, 0.8264, 0.1923], ["C", "2i", 0.4011, 0.7597, 0.98], ["C", "2i", 0.4334, 0.7116, 0.1176], ["C", "2i", 0.4498, 0.302, 0.6098], ["H", "2i", 0.1055, 0.3202, 0.5778], ["H", "2i", 0.1051, 0.8808, 0.3771], ["H", "2i", 0.1632, 0.3714, 0.1624], ["H", "2i", 0.1105, 0.1639, 0.9405], ["H", "2i", 0.1471, 0.6183, 0.9033], ["H", "2i", 0.1846, 0.5206, 0.3251], ["H", "2i", 0.1763, 0.0811, 0.1823], ["H", "2i", 0.2174, 0.7191, 0.5219], ["H", "2i", 0.2585, 0.9592, 0.8076], ["H", "2i", 0.3863, 0.1782, 0.4197], ["H", "2i", 0.4653, 0.6666, 0.9257], ["O", "2i", 0.1862, 1.0014, 0.5793], ["O", "2i", 0.3684, 0.0902, 0.3801], ["O", "2i", 0.4386, 0.3145, 0.4889], ["O", "2i", 0.4621, 0.4593, 0.8187], ["N", "2i", 0.3849, 0.7771, 0.3338]], "relaxed_in": "r²SCAN+rVV10", "starting_structure": "a measured one from the Crystallography Open Database"}, "values": {"mean_charges_e": {"C": 0.31, "H": 0.14, "O": -1.22, "N": -1.29}, "charges_of_unlike_sites_e": {"C1": -0.04, "C2": -0.03, "C3": -0.03, "C4": -0.01, "C5": -0.01, "C6": 0.33, "C7": -0.01, "C8": 1.7, "C9": -0.01, "C10": -0.03, "C11": 0.51, "C12": 0.37, "C13": -0.02, "C14": 0.48, "C15": 1.47, "H1": 0.1, "H2": 0.12, "H3": 0.06, "H4": 0.06, "H5": 0.08, "H6": 0.09, "H7": 0.06, "H8": 0.1, "H9": 0.1, "H10": 0.66, "H11": 0.09, "O1": -1.25, "O2": -1.22, "O3": -1.24, "O4": -1.19}, "mean_basin_volumes_Å3": {"C": 9.6, "H": 5.7, "O": 16.2, "N": 10.7}}, "ground_state": {"method": "r²SCAN+rVV10", "program": "our DFT code", "energy_above_hull_meV_per_atom": 225, "magnetic_order": "none"}, "run_times": {"this_property": ["Our DFT code, r²SCAN+rVV10 single point with Bader charges (62 atoms, 80 k-points): 32 s on 16 vCPUs (AMD EPYC)."]}}